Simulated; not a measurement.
{"formula": "Fr2ZnF5", "space_group": "P4/mmm", "property": "refractive index and optical absorption", "method": {"name": "r²SCAN by independent particles, moved to HSE06's gap, without excitons, local fields, phonons or spin–orbit coupling", "program": "dft", "known_error": "We have no test on magnets, and in our tests on 54 other crystals with direct gaps over 1.2 eV, it missed the refractive index measured below the gap by 3% on average."}, "notes": ["The onsets share the error of HSE06's gap. We have no test on such magnets, and in our tests on 44 magnetic insulators of 3d metals HSE06 missed the measured gap by 0.7 eV on average.", "The remaining notes are on the crystal's structure and ground state.", "Nearly all the compounds of Fr from which the hull is built are copies of like elements' compounds, so a missing competing phase is likelier than usual.", "By the formula's charges, its anions' p bands have holes, which r²SCAN tends to spread too far. A real crystal would probably trap those, on single anions or between two, and so have a wider gap.", "r²SCAN can choose the wrong magnetic order, or give one to a crystal that really has none."], "caution": "Some of these results are doubtful; see the notes after them.", "values": {"refractive_index_at_long_wavelengths": 1.61, "electronic_permittivity": 2.58, "refractive_index_at_589_nm": 1.79, "refractive_index_at_589_nm_by_polarisation": {"across c": 1.91, "along c": 1.5}, "birefringence_at_long_wavelengths": 0.186, "birefringence_at_589_nm": 0.41, "abbe_number": null, "onset_of_direct_absorption_at_1_per_μm_eV": 2.07, "onset_above_band_gap_eV": 0.49, "onset_of_direct_absorption_at_10_per_μm_eV": 3.13, "direct_absorption_at_589_nm_per_μm": 3.2, "efficiency_of_an_ideal_solar_cell_0.5_μm_thick_by_direct_absorption_percent": 13.0}, "structure": {"cell": {"a": 6.537, "c": 4.242}, "sites": [["Fr", "2e", 0, 0.5, 0.5], ["Zn", "1a", 0, 0, 0], ["F", "1b", 0, 0, 0.5], ["F", "4j", 0.2032, 0.2032, 0]], "relaxed_in": "r²SCAN", "starting_structure": "a guess, made by putting other elements into another crystal's structure, with its cell estimated from like compounds, by learned potentials and a fit to DFT's volumes"}, "ground_state": {"method": "r²SCAN", "program": "dft", "energy_above_hull_meV_per_atom": 0, "magnetic_order": "antiferromagnetic", "kind_of_order_is_decided_in_this_method": false}, "notes_on_the_results": {"notes": ["Every transition is moved up by 1.35 eV, which makes the least direct gap 1.59 eV, as in HSE06. That is also its band gap, to within 0.02 eV.", "The transition across r²SCAN's least direct gap is forbidden or nearly so: its Kane energy 2|p|²/m is under 0.01 eV. The first transition at that point whose mean Kane energy is 1 eV or more lies 2.48 eV higher.", "Direct absorption that is under 1 per μm, but can still matter in a thick piece, begins at the least direct gap of 1.59 eV.", "Some polarisation reaches 1 per μm at 2.06 eV, and at 2.49 eV all of them do, a spread of 0.43 eV. By axis, it is first reached at 2.06 eV across c and 2.49 eV along c.", "Up to 9 eV, the mean ε₂, smoothed by 0.1 eV, has peaks of 0.90 at 3.2 eV and 6.1 at 4.2 eV.", "Light of 589 nm lies above the direct gap, so the index there is the real part of a complex one, which we haven't tested and which can change fast with the wavelength. The mean index doesn't rise from 656 nm to 486, where it is 1.69 and 1.63, so it has no Abbe number.", "Sunlight (AM1.5G) offers 26.3 mA/cm² above the band gap of 1.58 eV, of which a film 500 nm thick on a mirror, with no reflection at its front, absorbs 11.2. With only the radiative loss of a perfect absorber with that gap, a film's efficiency would be 13.0%. That is as uncertain as the absorption near the edge.", "The shift exceeds the gap that it corrects, so the strength of the absorption near the edge is uncertain. Where that absorption is strong, the index is uncertain too, even at long wavelengths. In a magnet one shift for all transitions is crude, and those within an ion's own shell, which colour many such crystals, are missing.", "The remaining notes are on the crystal's structure and ground state.", "The magnetic order is undecided, since the lowest states are too close to rank with confidence.", "The gap depends on the order: in r²SCAN and on the same k-points, another state, with a net moment of 1.0 μB per formula unit, has no gap."]}, "run_times": {"this_property": ["HSE06 single point with band energies (16 atoms, 16 k-points, bands at 2 k-points, spin-polarised): 26 s on 32 vCPUs (Intel Xeon).", "r²SCAN single point with independent-particle optics, 2 runs (16 atoms, 256 k-points, spin-polarised): 44 s (1 k-point for the optics, 21 empty bands) and 11 min (68 empty bands, k·p interpolation between the k-points) on 16 vCPUs (Intel Xeon).", "Together these used 3.4 vCPU-hours."]}}